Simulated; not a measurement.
{"formula": "SnSe2", "space_group": "Fd-3m", "property": "large polarons", "method": {"name": "r²SCAN+rVV10, by Fröhlich's model and Feynman's solution of it, from the band masses, the Born charges and the vibrations at Γ, with the response to a field in r²SCAN", "program": "dft", "known_error": "In our tests on six simple semiconductors and halides, the electrons' coupling lay within 20% of the value that follows from measurements in five (listed by Devreese, arXiv:cond-mat/0004497) and was half of it in CuCl (whose measured phonon we took from memory), and holes, edges of d or f bands and compounds of Pb, Bi or Po weren't tested."}, "notes": ["Spin–orbit coupling is left out. Where an edge is made of the levels of Sn or Se, other than s levels, it can change that carrier's mass severalfold, and the other values change with the mass.", "Masses are in electron masses, at the polar phonons' energy from each band edge, and α is the Fröhlich coupling. The model leaves out short-range forces, which can trap a carrier whatever its α.", "Here k is in the reciprocal vectors of the cell that is given."], "caution": "Some of these results are doubtful; see the notes after them.", "values": {"electron_frohlich_coupling": 0.75, "electron_polaron_binding_meV": 18, "electron_polaron_mass_m_e": 0.39, "hole_frohlich_coupling": 1.15, "hole_polaron_binding_meV": 28, "hole_polaron_mass_m_e": 0.82, "mean_longitudinal_polar_phonon_meV": 24}, "structure": {"origin_choice": 2, "cell": {"a": 10.843}, "sites": [["Sn", "16c", 0, 0, 0], ["Se", "32e", 0.2501, 0.2501, 0.2501]], "relaxed_in": "r²SCAN+rVV10", "starting_structure": "a guess, made by putting other elements into another crystal's structure, and relaxing or resizing it with learned potentials"}, "ground_state": {"method": "r²SCAN+rVV10", "program": "dft", "energy_above_hull_meV_per_atom": 6, "magnetic_order": "none"}, "notes_on_the_results": {"notes": ["ε∞ is 8.39 and ε₀ is 15.2, and 1/ε∞ − 1/ε₀, as a mean over directions, is 0.0535. The longitudinal polar modes that screen most lie between 24 and 30 meV.", "Electrons, at Γ: the conductivity mass is 0.34, and α uses ⟨√m⟩² = 0.34, over 3 bands. Summed over the polar modes, α is 0.75, and with a mean phonon of 24 meV the length √(ħ/2mω) is 21.4 Å. The polaron is bound by 18.2 meV, and its mass is 0.39.", "Holes, at a point near k = (0.6, 0.6, 0): the conductivity mass is 0.62, and α uses ⟨√m⟩² = 0.81. Summed over the polar modes, α is 1.15, and with a mean phonon of 24 meV the length √(ħ/2mω) is 14.0 Å. The polaron is bound by 28.1 meV, and its mass is 0.82. With the band's anisotropy, the coupling is taken to add to the polaron's mass as α = 1.51 would in a round band. By direction and band, the masses run from about 0.27 to 1.9 or more, so one mass stands for them only roughly.", "With so narrow a calculated gap, ε∞ and a light band's mass can be far off, and the polarons' values with them.", "The remaining notes are on the crystal's structure and ground state.", "The crystal lies 6 meV per atom above another structure of this formula, a measured one (COD 1548807) in space group P-3m1.", "At its size, the gap in r²SCAN+rVV10 is typically 20 to 40% too narrow, by our tests, and can be under half the real one."]}, "run_times": {"this_property": ["r²SCAN+rVV10 finite-difference Γ-point phonons with their ground state (12 atoms, 5×5×5 k-mesh): 36 s on 16 vCPUs (AMD EPYC).", "r²SCAN DFPT permittivity and Born charges with their ground state (12 atoms, 5×5×5 k-mesh, further k-points of its own for the field's response): 27 s on 16 vCPUs (AMD EPYC).", "r²SCAN+rVV10 single point with band energies, 2 runs (12 atoms, 4×4×4 k-mesh): 11 s (bands at 49 k-points) and 16 s (bands at 99 k-points) on 16 vCPUs (AMD EPYC).", "r²SCAN+rVV10 single point with band energies (12 atoms, 4×4×4 k-mesh, bands at 1 k-point): 7 s on 4 vCPUs (AMD EPYC).", "Together these used 24 vCPU-minutes."]}}